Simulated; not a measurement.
{"formula": "Ba4GeAt4", "space_group": "C2/m", "property": "relaxed structure and formation energy", "method": {"name": "r²SCAN+rVV10", "program": "our DFT code", "known_error": "On compounds with a large volume per atom in our tests, it missed measured formation enthalpies by 0.06 eV per atom and volumes by 1.7% on average."}, "notes": ["A learned potential took the relaxation's first steps, and DFT finished it. No distortion of lower symmetry was looked for, except any that an order of spins or orbitals brings, so the crystal may be unstable against one.", "The values with spin–orbit coupling rest on a further run, with no atom moved. All the others leave it out. In our tests on six compounds, our DFT code and VASP differed by 0.01 eV per atom on average in the coupling's effect on the formation energy.", "The hull is built from a list of measured and predicted phases of these elements, in the same method. Most of those were relaxed by a learned potential and then loosely by DFT, which in a few left the potential's cell as it was.", "A label such as Ba1 counts that element's sites, in the structure's order.", "Our list of phases has no other structure of this formula, so none was compared.", "Nearly all the compounds of At from which the hull is built are copies of like elements' compounds, so a missing competing phase is likelier than usual.", "Spin–orbit coupling, left out unless a result names it, is strong in At. In our r²SCAN tests it raised four astatides' formation energies by 0.2 eV per At atom, lowered KAtF₄'s by as much, and narrowed the astatides' gaps by up to 0.9 eV.", "Astatine has no stable isotope, so this crystal is radioactive."], "caution": "Some of these results are doubtful; see the notes after them.", "values": {"formation_energy_eV_per_atom": -1.47, "energy_above_hull_meV_per_atom": 9, "band_gap_eV": 0.55, "gap_is_direct": false, "least_direct_gap_eV": 0.58, "density_g_per_cm3": 5.59, "volume_Å3_per_atom": 48.29, "magnetic_order": "none", "formation_energy_with_spin_orbit_eV_per_atom": -1.374, "band_gap_with_spin_orbit_eV": 0.54, "least_direct_gap_with_spin_orbit_eV": 0.57, "dimensions_of_bonding": 3, "is_polar": false, "nearest_neighbours_Å": {"Ba–Ge": 3.21, "Ba–At": 3.59}, "neighbours": {"Ba1": "1 Ge at 3.21 Å and 5 At (2 at 3.59, 2 at 3.63 and 1 at 3.68 Å)", "Ba2": "2 Ge at 3.30 Å (98° apart) and 4 At (1 at 3.66, 1 at 3.68 and 2 at 3.74 Å)", "Ge": "6 Ba (2 at 3.21 and 4 at 3.30 Å) [octahedron, angles 82 to 98°]", "At1": "5 Ba (2 at 3.63, 1 at 3.68 and 2 at 3.74 Å)", "At2": "4 Ba (2 at 3.59, 1 at 3.66 and 1 at 3.68 Å)"}, "lowest_mixture_of_other_formulas": [{"formula": "Ba3GeAt2", "space_group": "Fddd", "share_of_atoms": 0.667, "formation_energy_eV_per_atom": -1.309, "structure_is_by_analogy": true}, {"formula": "BaAt2", "space_group": "Pnma", "share_of_atoms": 0.333, "formation_energy_eV_per_atom": -1.819, "structure_is_by_analogy": true}], "energy_above_that_mixture_meV_per_atom": 9}, "structure": {"cell": {"a": 16.643, "b": 4.977, "c": 12.039, "beta": 119.37}, "sites": [["Ba", "4i", 0.1786, 0, 0.2789], ["Ba", "4i", 0.4142, 0, 0.0896], ["Ge", "2a", 0, 0, 0], ["At", "4i", 0.1925, 0, 0.7898], ["At", "4i", 0.3984, 0, 0.58]], "relaxed_in": "r²SCAN+rVV10", "before_relaxation": {"source": "a guess, made by putting other elements into another crystal's structure, with its cell estimated from like compounds, by learned potentials and a fit to DFT's volumes", "space_group": "C2/m", "cell": {"a": 16.815, "b": 4.952, "c": 12.189, "beta": 119.94}, "sites": [["Ba", "4i", 0.1748, 0, 0.2821], ["Ba", "4i", 0.4092, 0, 0.0803], ["Ge", "2a", 0, 0, 0], ["At", "4i", 0.1876, 0, 0.7768], ["At", "4i", 0.4062, 0, 0.5826]]}}, "notes_on_the_results": {"notes": ["With a gap as narrow as this crystal's, r²SCAN+rVV10 can put the wrong valley lowest, as it does in Ge.", "The formation energy is relative to bcc Ba, diamond Ge and solid At₂ (a calculated form, as the solid has never been made).", "The relaxed crystal is itself among the listed phases, one built by analogy with a form of Ba₄GeI₄.", "No moments survive from a start with parallel spins.", "The band gap is indirect, from Γ to the zone-boundary point k = (1, 0, 0). The least direct gap lies at the zone-boundary point k = (1, 0, 0). Here k is in the reciprocal axes of the conventional cell.", "Spin–orbit coupling changes the gap by at most a third, and on average narrows the direct gaps by under a third of the least one, so the bands are taken not to be inverted by it.", "At its size, the gap in r²SCAN+rVV10 is typically 20 to 40% too narrow, by our tests, and can be under half the real one."]}, "run_times": {"relaxation_and_ground_state": ["The learned potential PET-MAD, first guess at the structure, which DFT may not use (9 atoms): 8 s on 4 vCPUs (AMD EPYC).", "Our DFT code, r²SCAN+rVV10 single point, 2 runs (9 atoms): 52 s (30 k-points) and 85 s (24 k-points, spin-polarised) on 4 vCPUs (Intel Xeon).", "Our DFT code, r²SCAN+rVV10 relaxation, unconverged (9 atoms, 48 k-points, 30 steps): 2.9 min on 16 vCPUs (AMD EPYC).", "Our DFT code, r²SCAN+rVV10 relaxation, 2 runs (9 atoms, 2 steps): 14 s (48 k-points) and 37 s (108 k-points) on 16 vCPUs.", "Our DFT code, r²SCAN+rVV10 single point with band energies, 2 runs (9 atoms, 54 k-points): 10 s (bands at 40 k-points) and 42 s (bands at 106 k-points) on 16 vCPUs.", "Our DFT code, r²SCAN+rVV10+SOC single point with band energies, 2 runs (9 atoms, 30 k-points): 40 s (bands at 10 k-points) and 21 min (with a search for the band edges over many further k-points) on 16 vCPUs.", "Together these used 7.1 vCPU-hours."]}}